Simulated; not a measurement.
{"formula": "AcMg3P3", "space_group": "R-3", "property": "band gap", "method": {"name": "HSE06, without phonons or spin–orbit coupling, but for the values that name the coupling", "program": "dft", "known_error": "In our tests on 150 semiconductors to which it gave 1 to 4 eV, HSE06 missed the measured gap by 0.3 eV on average, and was up to about 1 eV too narrow in ionic ones."}, "notes": ["HSE06's band edges were sought on its k-mesh, at points where the ground state's bands lie at or near their edges, and where its own levels pointed to a narrower gap. So a place that symmetry doesn't fix is usually taken from those bands, and is only rough.", "The change that spin–orbit coupling makes to the gap is from HSE06 made self-consistent with it.", "Coordinates of k are in the reciprocal axes of the conventional cell."], "structure": {"cell": {"a": 7.454, "c": 21.722}, "sites": [["Ac", "6c", 0, 0, 0.1668], ["Mg", "18f", 0.0074, 0.3165, 0.6227], ["P", "18f", 0.0042, 0.3518, 0.4105]], "relaxed_in": "r²SCAN+rVV10", "starting_structure": "a calculated one from the Alexandria database"}, "values": {"band_gap_eV": 2.01, "gap_type": "indirect", "valence_top_at": "Γ", "conduction_bottom_at": "zone-boundary point k = (0, 0.5, 1)", "least_direct_gap_eV": 2.37, "least_direct_gap_at": "near k = (0, 0.45, 0.33)", "band_gap_with_spin_orbit_eV": 1.98, "least_direct_gap_with_spin_orbit_eV": 2.36}, "ground_state": {"method": "r²SCAN+rVV10", "program": "dft", "energy_above_hull_meV_per_atom": 39, "band_gap_eV": 1.69, "band_gap_with_spin_orbit_eV": 1.68, "magnetic_order": "none"}, "run_times": {"this_property": ["HSE06 single point with band energies (14 atoms, 3×3×3 k-mesh, bands at 4 k-points): 16 s on 32 vCPUs (AMD EPYC).", "HSE06 single point with band energies (14 atoms, 16 k-points, bands at 2 k-points): 30 s on 16 vCPUs (Intel Xeon).", "HSE06+SOC single point with band energies (14 atoms, 16 k-points, bands at 2 k-points): 5.2 min on 32 vCPUs (Intel Xeon).", "Together these used 3.1 vCPU-hours."]}}